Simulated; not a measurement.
{"formula": "Mn2GeSe4", "space_group": "I-4", "property": "band gap", "method": {"name": "HSE06, without phonons or spin–orbit coupling", "program": "dft", "known_error": "In our tests on eight chalcogenides of divalent manganese, HSE06 missed the measured gap by 0.3 eV on average, and was about 1 eV too narrow in the one oxide."}, "notes": ["The least direct gap is taken within one spin.", "Coordinates of k are in the reciprocal axes of the conventional cell.", "The remaining notes are on the crystal's structure and ground state.", "r²SCAN+rVV10 can choose the wrong magnetic order, or give one to a crystal that really has none."], "structure": {"cell": {"a": 5.575, "c": 11.094}, "sites": [["Mn", "2a", 0, 0, 0], ["Mn", "2c", 0, 0.5, 0.25], ["Ge", "2b", 0, 0, 0.5], ["Se", "8g", 0.2168, 0.2581, 0.6309]], "relaxed_in": "r²SCAN+rVV10", "starting_structure": "a calculated one from the Open Quantum Materials Database"}, "values": {"band_gap_eV": 2.1, "gap_type": "between opposite spins", "valence_top_at": "Γ", "conduction_bottom_at": "zone-boundary point k = (0, 0, 1)", "least_direct_gap_eV": 2.16, "least_direct_gap_at": "Γ"}, "ground_state": {"method": "r²SCAN+rVV10", "program": "dft", "energy_above_hull_meV_per_atom": 22, "band_gap_eV": 1.29, "magnetic_order": "ferrimagnetic"}, "notes_on_the_results": {"notes": ["The valence top is in the spin of the negative moments, and the conduction bottom in the other.", "The remaining notes are on the crystal's structure and ground state.", "Another structure of this formula, a measured one (COD 1536321) in space group Pnma, lies 20 meV per atom below the crystal.", "Its opposed Mn moments are equal, as in an antiferromagnet, and it counts as ferrimagnetic only because no symmetry relates their sites."]}, "run_times": {"this_property": ["HSE06 single point with band energies (7 atoms, 4×4×4 k-mesh, bands at 1 k-point, spin-polarised): 62 s on 16 vCPUs (Intel Xeon)."]}}